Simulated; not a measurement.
{"formula": "HfTiAu6", "space_group": "C2/m", "property": "orbital make-up of the electronic states", "method": {"name": "r²SCAN, with Löwdin's projections of the states", "program": "our DFT code", "known_error": "In our tests on 61 crystals, our DFT code and VASP agreed within 0.05 eV on a centre and 1 point on a share nine times in ten, but another choice of orbitals often changes a share by 10 to 60% of itself, and typically moves a centre by 0.1 eV, or by 0.3 for an early metal's d and 0.7 for a metal's p."}, "notes": ["Our DFT code projects the states on free atoms' orbitals, made orthogonal by Löwdin's method, and our own script averages over energy, so counts and shares are approximate.", "A shell's centre is the mean energy of the middle 80% of its filled states, over all its element's atoms, and its marks are the means around their 10% and 90% points. Its count includes its share of the bonds, so a formally empty shell has one too.", "Energies are from the Fermi level, and states are counted down to −12 eV, or −17 for Hf 5d and Ti 3d. A shell may have gaps between its marks, so its centre is a mean and needn't be a level. Weight in a distant band can pull a mark far out, and the centre too.", "Densities of states are of both spins, and are converged to about 5%, except beside narrow peaks and in dips. Those at the Fermi level are averaged over about 0.1 eV, so beside a steep edge they take in its tail.", "The rest of the states lies in shells that aren't named, such as most elements' outer s, or in no orbital, as between the atoms. Most metals' empty p shells aren't projected on, so their neighbours' counts and shares take in part of that weight.", "These states are calculated without spin–orbit coupling, which would split Au 5d and Hf 5d.", "The remaining notes are on the crystal's structure and ground state.", "r²SCAN can give a metal moments that are too large, or that the real one lacks, and can choose the wrong order."], "structure": {"cell": {"a": 8.865, "b": 4.255, "c": 8.483, "beta": 118.67}, "sites": [["Hf", "2a", 0, 0, 0], ["Ti", "2c", 0, 0, 0.5], ["Au", "4i", 0.2485, 0, 0.8708], ["Au", "4i", 0.2511, 0, 0.3785], ["Au", "4i", 0.4989, 0, 0.2509]], "relaxed_in": "r²SCAN", "starting_structure": "a calculated one from the Alexandria database"}, "values": {"filled_shells": {"Hf 5d": {"electrons_per_atom": 3.1, "centre_eV": -3.32, "lower_mark_eV": -7.0, "upper_mark_eV": -0.3}, "Ti 3d": {"electrons_per_atom": 2.9, "centre_eV": -1.91, "lower_mark_eV": -6.0, "upper_mark_eV": -0.2}, "Au 5d": {"electrons_per_atom": 9.6, "centre_eV": -5.02, "lower_mark_eV": -6.7, "upper_mark_eV": -3.1}}, "states_at_the_fermi_level_per_eV_per_atom": 0.44, "mean_states_per_eV_per_atom_in_ranges_from_the_fermi_level": {"−1.5 to 0 eV": 0.48, "−0.3 to 0 eV": 0.52, "0 to 0.3 eV": 0.49, "0 to 1.5 eV": 0.68}, "shares_at_the_fermi_level_percent": {"Ti 3d": 38, "Hf 5d": 24, "Au 5d": 14, "the rest": 24}, "states_at_the_fermi_level_per_eV_per_atom_of_its_element": {"Hf 5d": 0.84, "Ti 3d": 1.33, "Au 5d": 0.083}}, "ground_state": {"method": "r²SCAN", "program": "our DFT code", "energy_above_hull_meV_per_atom": 78, "magnetic_order": "antiferromagnetic"}, "notes_on_the_results": {"notes": ["Within 1.5 eV of the Fermi level the density of states, per eV and atom and averaged over about 0.1 eV, is highest (0.94) at +1.20 eV. Within 1.5 eV of the Fermi level it is lowest (0.26) at the lower end of that range."]}, "run_times": {"this_property": ["Our DFT code, r²SCAN single point with density of states (16 atoms, 324 k-points, 2,048-point k-mesh for the density of states, spin-polarised): 1.9 min on 16 vCPUs (AMD EPYC)."]}}